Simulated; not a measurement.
{"material": "amorphous Zn₀.₈Tm₀.₂O₀.₉₄N₀.₁ on GaN", "family": "amorphous insulators on GaN and silicon carbide", "design": {"channel": "GaN", "host": "Zn", "guest": "Tm", "share": 0.2, "nitrogen": 0.1}, "what": "one periodic stack of amorphous Zn₀.₈Tm₀.₂O₀.₉₄N₀.₁ and GaN(0001), with two interfaces", "formula": "Ga120Tm13Zn52H18N127O70", "method": "Quenched from the melt with the learned potential PET-MAD, and partly relaxed in r²SCAN (our DFT code) with the channel's inner planes held. The barriers use this stack's line-up, HSE06 edges for the channel, and dielectric-dependent PBE0 edges for the vibrating glass. The channel is two mirrored halves, whose backs are capped with hydrogen and face each other across a gap.", "check_against_measurements": {"summary": "Barriers for holes were compared with 18 photoemission values from three groups, mostly of simple oxides on GaN. A change of insulator within one group's values was 0.63 eV off, against 1.03 eV for predicting no change, but among the metal oxides alone it was hardly better than predicting no change. Barriers for electrons failed the same check (1.6 eV off, no better than no change), and oxynitrides, the interface's own dipole and the other properties are unchecked.", "properties": {"barrier for holes": {"bar": "missed, with an error in a change of 0.63 eV, where 0.5 was allowed and predicting no change gives 1.03", "least_change_taken_as_resolved": "0.65 eV"}}, "failed": {"barrier for electrons": "an error in a change of 1.63 eV, against a bar of 0.50 and 1.60 for predicting no change"}}, "known_limit": "Against 12 measured cases on GaN and SiC, ten of this method's conduction edges were within about 0.8 eV, as often high as low. MgO's was about 3 eV too low, and that of an oxide of Al and Ti 1.5 eV too high. So a change in the barrier for electrons between insulators was no better than predicting none. Where our DFT code holds a lanthanide's 4f shell in the core, it uses pslibrary's PAW files with an added f projector. That projector was set by agreement with VASP, so a repeat in VASP isn't wholly independent.", "caveats": ["The learned potential treated Tm as Lu. DFT has Tm with its 4f shell in the core, so the edges leave out any 4f levels.", "By our own rule, a cell is partly crystallised if its cations' strongest Bragg peak is over half a perfect crystal's. Glassy ones have 0.15 to 0.4 of it, and some lie between.", "The hybrid's gaps of these glasses can miss those of real films by about 2 eV either way. Silica's is 9.9 eV against a measured 8.9 (Afanas'ev and Stesmans, 2000), and MgO's barriers on GaN are 2.3 eV for holes and 0.1 for electrons, against a measured 1.2 and 2.8 (Supardan and colleagues, 2019)."], "against_photoemission": "This very pair wasn't compared. In the check's ZnO on GaN, the barrier for holes is 0.71 eV below one group's measured value. Nitrogen moves the valence edge, and this design may miss by another amount.", "quench_ps": 13.8, "partly_crystallised": false, "strongest_bragg_peak_of_the_cations": 0.409, "barriers_ev": {"electrons": 0.069, "holes": -0.194}, "r2scan_gap_at_one_k_point_ev": 1.338, "largest_force_left_ev_angstrom": 0.105, "structure_from_learned_potential": {"lattice_angstrom": [[9.567, 5.524, 0.0], [-9.567, 5.524, 0.0], [0.0, 0.0, 47.555]], "sites_fractional": [["Ga", 0.0003, 0.5028, 0.5901], ["Ga", 0.1633, 0.8366, 0.5896], ["Ga", 0.0002, 0.0025, 0.5904], ["Ga", 0.1663, 0.3341, 0.5907], ["Ga", 0.3319, 0.6709, 0.5902], ["Ga", 0.3324, 0.1694, 0.5902], ["Ga", 0.498, 0.5028, 0.5917], ["Ga", 0.6649, 0.8334, 0.5899], ["Ga", 0.4973, 0.0016, 0.5869], ["Ga", 0.667, 0.3421, 0.589], ["Ga", 0.8335, 0.6688, 0.5895], ["Ga", 0.8361, 0.1696, 0.5895], ["N", 0.1663, 0.6704, 0.5767], ["N", 0.3304, 0.0025, 0.5759], ["N", 0.1658, 0.1686, 0.5767], ["N", 0.3321, 0.503, 0.5775], ["N", 0.4994, 0.8343, 0.5761], ["N", 0.4974, 0.3373, 0.5768], ["N", 0.6644, 0.6665, 0.577], ["N", 0.8322, 0.0005, 0.5769], ["N", 0.6679, 0.1716, 0.5769], ["N", 0.8357, 0.5041, 0.5759], ["N", 0.9979, 0.8364, 0.5762], ["N", 0.0016, 0.3364, 0.5766], ["Ga", 0.1667, 0.6671, 0.5355], ["Ga", 0.3323, 0.0004, 0.535], ["Ga", 0.1665, 0.1669, 0.5356], ["Ga", 0.3334, 0.5002, 0.536], ["Ga", 0.4999, 0.8327, 0.5351], ["Ga", 0.4993, 0.334, 0.5356], ["Ga", 0.6661, 0.6662, 0.5357], ["Ga", 0.8334, 0.9998, 0.5356], ["Ga", 0.6675, 0.1678, 0.5353], ["Ga", 0.8341, 0.5007, 0.5351], ["Ga", 0.9997, 0.8338, 0.5353], ["Ga", 0.0007, 0.334, 0.5355], ["N", 0.0, 0.5, 0.5219], ["N", 0.1667, 0.8333, 0.5219], ["N", 0.0, 0.0, 0.5219], ["N", 0.1667, 0.3333, 0.5219], ["N", 0.3333, 0.6667, 0.5219], ["N", 0.3333, 0.1667, 0.5219], ["N", 0.5, 0.5, 0.5219], ["N", 0.6667, 0.8333, 0.5219], ["N", 0.5, 0.0, 0.5219], ["N", 0.6667, 0.3333, 0.5219], ["N", 0.8333, 0.6667, 0.5219], ["N", 0.8333, 0.1667, 0.5219], ["Ga", 0.0, 0.5, 0.4808], ["Ga", 0.1667, 0.8333, 0.4808], ["Ga", 0.0, 0.0, 0.4808], ["Ga", 0.1667, 0.3333, 0.4808], ["Ga", 0.3333, 0.6667, 0.4808], ["Ga", 0.3333, 0.1667, 0.4808], ["Ga", 0.5, 0.5, 0.4808], ["Ga", 0.6667, 0.8333, 0.4808], ["Ga", 0.5, 0.0, 0.4808], ["Ga", 0.6667, 0.3333, 0.4808], ["Ga", 0.8333, 0.6667, 0.4808], ["Ga", 0.8333, 0.1667, 0.4808], ["N", 0.1667, 0.6667, 0.4673], ["N", 0.3333, 1.0, 0.4673], ["N", 0.1667, 0.1667, 0.4673], ["N", 0.3333, 0.5, 0.4673], ["N", 0.5, 0.8333, 0.4673], ["N", 0.5, 0.3333, 0.4673], ["N", 0.6667, 0.6667, 0.4673], ["N", 0.8333, 1.0, 0.4673], ["N", 0.6667, 0.1667, 0.4673], ["N", 0.8333, 0.5, 0.4673], ["N", 0.0, 0.8333, 0.4673], ["N", 1.0, 0.3333, 0.4673], ["Ga", 0.1667, 0.6667, 0.4262], ["Ga", 0.3333, 1.0, 0.4262], ["Ga", 0.1667, 0.1667, 0.4262], ["Ga", 0.3333, 0.5, 0.4262], ["Ga", 0.5, 0.8333, 0.4262], ["Ga", 0.5, 0.3333, 0.4262], ["Ga", 0.6667, 0.6667, 0.4262], ["Ga", 0.8333, 1.0, 0.4262], ["Ga", 0.6667, 0.1667, 0.4262], ["Ga", 0.8333, 0.5, 0.4262], ["Ga", 0.0, 0.8333, 0.4262], ["Ga", 1.0, 0.3333, 0.4262], ["N", 0.0, 0.5, 0.4127], ["N", 0.1667, 0.8333, 0.4127], ["N", 0.0, 0.0, 0.4127], ["N", 0.1667, 0.3333, 0.4127], ["N", 0.3333, 0.6667, 0.4127], ["N", 0.3333, 0.1667, 0.4127], ["N", 0.5, 0.5, 0.4127], ["N", 0.6667, 0.8333, 0.4127], ["N", 0.5, 0.0, 0.4127], ["N", 0.6667, 0.3333, 0.4127], ["N", 0.8333, 0.6667, 0.4127], ["N", 0.8333, 0.1667, 0.4127], ["Ga", 0.0, 0.5, 0.3715], ["Ga", 0.1667, 0.8333, 0.3715], ["Ga", 0.0, 0.0, 0.3715], ["Ga", 0.1667, 0.3333, 0.3715], ["Ga", 0.3333, 0.6667, 0.3715], ["Ga", 0.3333, 0.1667, 0.3715], ["Ga", 0.5, 0.5, 0.3715], ["Ga", 0.6667, 0.8333, 0.3715], ["Ga", 0.5, 0.0, 0.3715], ["Ga", 0.6667, 0.3333, 0.3715], ["Ga", 0.8333, 0.6667, 0.3715], ["Ga", 0.8333, 0.1667, 0.3715], ["N", 0.1667, 0.6667, 0.3581], ["N", 0.3333, 1.0, 0.3581], ["N", 0.1667, 0.1667, 0.3581], ["N", 0.3333, 0.5, 0.3581], ["N", 0.5, 0.8333, 0.3581], ["N", 0.5, 0.3333, 0.3581], ["N", 0.6667, 0.6667, 0.3581], ["N", 0.8333, 1.0, 0.3581], ["N", 0.6667, 0.1667, 0.3581], ["N", 0.8333, 0.5, 0.3581], ["N", 0.0, 0.8333, 0.3581], ["N", 1.0, 0.3333, 0.3581], ["H", 0.3333, 1.0, 0.3366], ["H", 0.1667, 0.1667, 0.3366], ["H", 0.3333, 0.5, 0.3366], ["H", 0.5, 0.8333, 0.3366], ["H", 0.6667, 0.6667, 0.3366], ["H", 0.6667, 0.1667, 0.3366], ["H", 0.8333, 0.5, 0.3366], ["H", 0.0, 0.8333, 0.3366], ["H", 1.0, 0.3333, 0.3366], ["Ga", 0.0041, 0.5042, 0.9983], ["Ga", 0.1723, 0.8348, 0.9993], ["Ga", 0.0062, 0.0021, 0.9983], ["Ga", 0.1685, 0.3348, 0.0003], ["Ga", 0.3311, 0.6596, 0.997], ["Ga", 0.3381, 0.1706, 0.001], ["Ga", 0.5023, 0.4995, 0.0017], ["Ga", 0.6687, 0.8316, 0.0072], ["Ga", 0.5022, 0.0002, 0.9994], ["Ga", 0.6735, 0.3353, 0.0015], ["Ga", 0.8379, 0.6665, 0.9995], ["Ga", 0.8309, 0.1628, 0.0012], ["N", 0.171, 0.6675, 0.0125], ["N", 0.3371, 0.0003, 0.0134], ["N", 0.1687, 0.168, 0.0136], ["N", 0.3355, 0.5008, 0.0137], ["N", 0.499, 0.8301, 0.0119], ["N", 0.5061, 0.3352, 0.0143], ["N", 0.6716, 0.6667, 0.0142], ["N", 0.8376, 0.9985, 0.0135], ["N", 0.6659, 0.1639, 0.0141], ["N", 0.8389, 0.5022, 0.0139], ["N", 0.0042, 0.8353, 0.0123], ["N", 0.9986, 0.3333, 0.0128], ["Ga", 0.1669, 0.6665, 0.0539], ["Ga", 0.3334, 0.9998, 0.0545], ["Ga", 0.167, 0.167, 0.0545], ["Ga", 0.3332, 0.5004, 0.0546], ["Ga", 0.4974, 0.8325, 0.0548], ["Ga", 0.5007, 0.3331, 0.0551], ["Ga", 0.6676, 0.6649, 0.0557], ["Ga", 0.8362, 0.0016, 0.0554], ["Ga", 0.6662, 0.1663, 0.055], ["Ga", 0.8348, 0.5004, 0.0547], ["Ga", 0.0009, 0.8339, 0.0539], ["Ga", 0.0003, 0.3344, 0.0542], ["N", 0.0, 0.5, 0.0681], ["N", 0.1667, 0.8333, 0.0681], ["N", 0.0, 0.0, 0.0681], ["N", 0.1667, 0.3333, 0.0681], ["N", 0.3333, 0.6667, 0.0681], ["N", 0.3333, 0.1667, 0.0681], ["N", 0.5, 0.5, 0.0681], ["N", 0.6667, 0.8333, 0.0681], ["N", 0.5, 0.0, 0.0681], ["N", 0.6667, 0.3333, 0.0681], ["N", 0.8333, 0.6667, 0.0681], ["N", 0.8333, 0.1667, 0.0681], ["Ga", 0.0, 0.5, 0.1092], ["Ga", 0.1667, 0.8333, 0.1092], ["Ga", 0.0, 0.0, 0.1092], ["Ga", 0.1667, 0.3333, 0.1092], ["Ga", 0.3333, 0.6667, 0.1092], ["Ga", 0.3333, 0.1667, 0.1092], ["Ga", 0.5, 0.5, 0.1092], ["Ga", 0.6667, 0.8333, 0.1092], ["Ga", 0.5, 0.0, 0.1092], ["Ga", 0.6667, 0.3333, 0.1092], ["Ga", 0.8333, 0.6667, 0.1092], ["Ga", 0.8333, 0.1667, 0.1092], ["N", 0.1667, 0.6667, 0.1227], ["N", 0.3333, 1.0, 0.1227], ["N", 0.1667, 0.1667, 0.1227], ["N", 0.3333, 0.5, 0.1227], ["N", 0.5, 0.8333, 0.1227], ["N", 0.5, 0.3333, 0.1227], ["N", 0.6667, 0.6667, 0.1227], ["N", 0.8333, 1.0, 0.1227], ["N", 0.6667, 0.1667, 0.1227], ["N", 0.8333, 0.5, 0.1227], ["N", 0.0, 0.8333, 0.1227], ["N", 1.0, 0.3333, 0.1227], ["Ga", 0.1667, 0.6667, 0.1638], ["Ga", 0.3333, 1.0, 0.1638], ["Ga", 0.1667, 0.1667, 0.1638], ["Ga", 0.3333, 0.5, 0.1638], ["Ga", 0.5, 0.8333, 0.1638], ["Ga", 0.5, 0.3333, 0.1638], ["Ga", 0.6667, 0.6667, 0.1638], ["Ga", 0.8333, 1.0, 0.1638], ["Ga", 0.6667, 0.1667, 0.1638], ["Ga", 0.8333, 0.5, 0.1638], ["Ga", 0.0, 0.8333, 0.1638], ["Ga", 1.0, 0.3333, 0.1638], ["N", 0.0, 0.5, 0.1773], ["N", 0.1667, 0.8333, 0.1773], ["N", 0.0, 0.0, 0.1773], ["N", 0.1667, 0.3333, 0.1773], ["N", 0.3333, 0.6667, 0.1773], ["N", 0.3333, 0.1667, 0.1773], ["N", 0.5, 0.5, 0.1773], ["N", 0.6667, 0.8333, 0.1773], ["N", 0.5, 0.0, 0.1773], ["N", 0.6667, 0.3333, 0.1773], ["N", 0.8333, 0.6667, 0.1773], ["N", 0.8333, 0.1667, 0.1773], ["Ga", 0.0, 0.5, 0.2185], ["Ga", 0.1667, 0.8333, 0.2185], ["Ga", 0.0, 0.0, 0.2185], ["Ga", 0.1667, 0.3333, 0.2185], ["Ga", 0.3333, 0.6667, 0.2185], ["Ga", 0.3333, 0.1667, 0.2185], ["Ga", 0.5, 0.5, 0.2185], ["Ga", 0.6667, 0.8333, 0.2185], ["Ga", 0.5, 0.0, 0.2185], ["Ga", 0.6667, 0.3333, 0.2185], ["Ga", 0.8333, 0.6667, 0.2185], ["Ga", 0.8333, 0.1667, 0.2185], ["N", 0.1667, 0.6667, 0.2319], ["N", 0.3333, 1.0, 0.2319], ["N", 0.1667, 0.1667, 0.2319], ["N", 0.3333, 0.5, 0.2319], ["N", 0.5, 0.8333, 0.2319], ["N", 0.5, 0.3333, 0.2319], ["N", 0.6667, 0.6667, 0.2319], ["N", 0.8333, 1.0, 0.2319], ["N", 0.6667, 0.1667, 0.2319], ["N", 0.8333, 0.5, 0.2319], ["N", 0.0, 0.8333, 0.2319], ["N", 1.0, 0.3333, 0.2319], ["H", 0.3333, 1.0, 0.2534], ["H", 0.1667, 0.1667, 0.2534], ["H", 0.3333, 0.5, 0.2534], ["H", 0.5, 0.8333, 0.2534], ["H", 0.6667, 0.6667, 0.2534], ["H", 0.6667, 0.1667, 0.2534], ["H", 0.8333, 0.5, 0.2534], ["H", 0.0, 0.8333, 0.2534], ["H", 1.0, 0.3333, 0.2534], ["O", 0.0856, 0.8025, 0.7937], ["O", 0.3053, 0.8582, 0.6762], ["Zn", 0.6109, 0.8263, 0.7364], ["O", 0.6434, 0.0082, 0.6757], ["O", 0.0367, 0.797, 0.7297], ["O", 0.4909, 0.0009, 0.6259], ["Zn", 0.993, 0.6217, 0.81], ["Tm", 0.7479, 0.3482, 0.7633], ["Zn", 0.506, 0.2405, 0.8104], ["O", 0.514, 0.512, 0.9636], ["O", 0.9728, 0.2971, 0.9201], ["O", 0.8114, 0.4758, 0.8025], ["O", 0.8129, 0.8109, 0.677], ["Zn", 0.7649, 0.1754, 0.8284], ["Zn", 0.1326, 0.4935, 0.9336], ["O", 0.0018, 0.5158, 0.9588], ["Zn", 0.9748, 0.5988, 0.7165], ["Zn", 0.2272, 0.9783, 0.8171], ["O", 0.6889, 0.3331, 0.9624], ["Tm", 0.6416, 0.8041, 0.8216], ["O", 0.9065, 0.2958, 0.7444], ["N", 0.0198, 0.7971, 0.902], ["Tm", 0.8099, 0.1767, 0.7082], ["O", 0.9672, 0.9903, 0.7636], ["O", 0.1831, 0.8431, 0.9598], ["Zn", 0.6736, 0.6588, 0.6496], ["O", 0.4794, 0.6507, 0.8565], ["O", 0.0652, 0.2941, 0.7873], ["Zn", 0.1696, 0.1621, 0.6516], ["O", 0.0319, 0.1264, 0.8794], ["Zn", 0.329, 0.5119, 0.6482], ["O", 0.7822, 0.0024, 0.7301], ["O", 0.9622, 0.1699, 0.6815], ["Zn", 0.5177, 0.9738, 0.794], ["Zn", 0.442, 0.1674, 0.7539], ["O", 0.1722, 0.5208, 0.8922], ["Tm", 0.6632, 0.1816, 0.6462], ["O", 0.3324, 0.6818, 0.63], ["Tm", 0.4732, 0.0046, 0.7034], ["N", 0.6875, 0.0991, 0.8955], ["Zn", 0.0005, 0.7267, 0.9405], ["O", 0.4342, 0.8204, 0.7279], ["Zn", 0.0977, 0.4003, 0.8218], ["O", 0.0065, 0.5072, 0.6291], ["Zn", 0.6635, 0.0495, 0.9337], ["O", 0.8267, 0.0271, 0.8201], ["Zn", 0.2927, 0.6646, 0.7074], ["O", 0.3311, 0.1674, 0.6294], ["O", 0.3633, 0.5277, 0.7443], ["Zn", 0.1931, 0.3497, 0.8821], ["Zn", 0.8411, 0.5155, 0.6507], ["O", 0.006, 0.6601, 0.6758], ["O", 0.192, 0.2492, 0.7371], ["O", 0.2195, 0.3491, 0.8413], ["O", 0.001, 0.0061, 0.6298], ["O", 0.3215, 0.2846, 0.6809], ["Zn", 0.348, 0.4657, 0.9434], ["O", 0.1234, 0.0715, 0.8116], ["Zn", 0.8817, 0.1693, 0.8865], ["Tm", 0.4938, 0.0026, 0.8676], ["Zn", 0.7015, 0.5967, 0.7095], ["O", 0.3168, 0.756, 0.7873], ["Tm", 0.8334, 0.0832, 0.774], ["O", 0.5096, 0.8947, 0.833], ["O", 0.7096, 0.7243, 0.7346], ["N", 0.8349, 0.4653, 0.8768], ["Tm", 0.9116, 0.9003, 0.721], ["O", 0.1674, 0.3486, 0.9617], ["Zn", 0.8612, 0.642, 0.8874], ["Zn", 0.4593, 0.4512, 0.7635], ["Zn", 0.9838, 0.8313, 0.65], ["O", 0.8307, 0.6533, 0.9611], ["Zn", 0.0112, 0.4814, 0.8694], ["Tm", 0.0211, 0.3548, 0.6568], ["Zn", 0.1391, 0.1635, 0.7754], ["Zn", 0.141, 0.8506, 0.6942], ["O", 0.5085, 0.1777, 0.675], ["O", 0.6692, 0.3586, 0.6276], ["Tm", 0.8287, 0.9919, 0.6553], ["O", 0.2511, 0.0578, 0.9059], ["O", 0.4999, 0.59, 0.7975], ["Zn", 0.2922, 0.7626, 0.8275], ["Zn", 0.424, 0.6823, 0.7727], ["Tm", 0.2127, 0.8234, 0.7576], ["Zn", 0.8537, 0.3291, 0.9469], ["Zn", 0.2913, 0.4059, 0.7044], ["Zn", 0.0053, 0.1776, 0.9458], ["Zn", 0.4081, 0.4748, 0.8317], ["O", 0.2743, 0.9094, 0.8492], ["N", 0.2218, 0.5078, 0.6827], ["O", 0.0217, 0.0219, 0.9592], ["O", 0.4916, 0.5094, 0.6316], ["Zn", 0.3544, 0.6799, 0.882], ["O", 0.6553, 0.8273, 0.6294], ["Zn", 0.3426, 0.8174, 0.9401], ["O", 0.3144, 0.0248, 0.7293], ["O", 0.1701, 0.3322, 0.63], ["O", 0.1553, 0.8433, 0.6287], ["N", 0.5392, 0.3419, 0.773], ["Zn", 0.9516, 0.8759, 0.7955], ["Zn", 0.5009, 0.8486, 0.6448], ["O", 0.6245, 0.1837, 0.7286], ["Tm", 0.6559, 0.4963, 0.9377], ["O", 0.0981, 0.9975, 0.6847], ["Zn", 0.711, 0.2857, 0.8928], ["Zn", 0.7162, 0.412, 0.8448], ["O", 0.7829, 0.4851, 0.7271], ["Zn", 0.5203, 0.5558, 0.8857], ["O", 0.8422, 0.1725, 0.6287], ["N", 0.3586, 0.4142, 0.9052], ["Zn", 0.2395, 0.1378, 0.7102], ["O", 0.6019, 0.1964, 0.8418], ["O", 0.6995, 0.1646, 0.7889], ["Zn", 0.3686, 0.2505, 0.9052], ["O", 0.692, 0.6232, 0.9024], ["Zn", 0.0474, 0.9777, 0.894], ["O", 0.8229, 0.3326, 0.6763], ["Zn", 0.1893, 0.0202, 0.9453], ["Zn", 0.3297, 0.0024, 0.6453], ["O", 0.3506, 0.1761, 0.9628], ["O", 0.5507, 0.417, 0.8331], ["Zn", 0.6633, 0.3375, 0.6985], ["O", 0.8342, 0.6699, 0.6284], ["N", 0.3706, 0.8413, 0.9002], ["O", 0.321, 0.6457, 0.9578], ["O", 0.5583, 0.2886, 0.9135], ["O", 0.8154, 0.1403, 0.9626], ["Zn", 0.6744, 0.5512, 0.8026], ["Zn", 0.1628, 0.6842, 0.6487], ["Tm", 0.1258, 0.41, 0.7496], ["O", 0.3842, 0.0429, 0.7892], ["O", 0.9387, 0.2847, 0.849], ["O", 0.1353, 0.6092, 0.7379], ["Zn", 0.2053, 0.8501, 0.89], ["O", 0.6179, 0.8743, 0.7789], ["O", 0.7946, 0.74, 0.8155], ["Zn", 0.0254, 0.1342, 0.8373], ["Zn", 0.5075, 0.1719, 0.9469], ["Zn", 0.4838, 0.3348, 0.6534], ["O", 0.5037, 0.9969, 0.9594], ["O", 0.6533, 0.4923, 0.6761], ["O", 0.1167, 0.5815, 0.8323]]}, "structure_after_r2scan": {"lattice_angstrom": [[9.567, 5.524, 0.0], [-9.567, 5.524, 0.0], [0.0, 0.0, 47.555]], "sites_fractional": [["Ga", 0.9989, 0.5016, 0.59], ["Ga", 0.1612, 0.8347, 0.5896], ["Ga", 0.9984, 0.001, 0.5904], ["Ga", 0.1647, 0.3326, 0.5907], ["Ga", 0.3306, 0.6697, 0.5904], ["Ga", 0.3309, 0.1678, 0.5901], ["Ga", 0.4963, 0.5013, 0.5919], ["Ga", 0.6631, 0.8318, 0.59], ["Ga", 0.4951, 0.9995, 0.587], ["Ga", 0.6657, 0.3413, 0.5889], ["Ga", 0.8319, 0.6673, 0.5898], ["Ga", 0.8345, 0.1678, 0.5896], ["N", 0.1652, 0.6692, 0.5766], ["N", 0.3286, 0.001, 0.5758], ["N", 0.1642, 0.1672, 0.5766], ["N", 0.3309, 0.502, 0.5775], ["N", 0.4979, 0.8328, 0.576], ["N", 0.4959, 0.3362, 0.5767], ["N", 0.663, 0.6651, 0.577], ["N", 0.8306, 0.999, 0.5767], ["N", 0.6662, 0.1701, 0.5768], ["N", 0.8345, 0.5032, 0.5758], ["N", 0.996, 0.8349, 0.5761], ["N", 1.0, 0.3349, 0.5766], ["Ga", 0.1667, 0.6671, 0.5356], ["Ga", 0.332, 0.0002, 0.5351], ["Ga", 0.1663, 0.1668, 0.5357], ["Ga", 0.3332, 0.5002, 0.5361], ["Ga", 0.4997, 0.8325, 0.5352], ["Ga", 0.4991, 0.334, 0.5357], ["Ga", 0.6659, 0.666, 0.5359], ["Ga", 0.8332, 0.9997, 0.5357], ["Ga", 0.6674, 0.1677, 0.5355], ["Ga", 0.8341, 0.5008, 0.5352], ["Ga", 0.9994, 0.8336, 0.5354], ["Ga", 0.0005, 0.3338, 0.5356], ["N", 0.0, 0.5, 0.5219], ["N", 0.1667, 0.8333, 0.5219], ["N", 0.0, 0.0, 0.5219], ["N", 0.1667, 0.3333, 0.5219], ["N", 0.3333, 0.6667, 0.5219], ["N", 0.3333, 0.1667, 0.5219], ["N", 0.5, 0.5, 0.5219], ["N", 0.6667, 0.8333, 0.5219], ["N", 0.5, 0.0, 0.5219], ["N", 0.6667, 0.3333, 0.5219], ["N", 0.8333, 0.6667, 0.5219], ["N", 0.8333, 0.1667, 0.5219], ["Ga", 0.0, 0.5, 0.4808], ["Ga", 0.1667, 0.8333, 0.4808], ["Ga", 0.0, 0.0, 0.4808], ["Ga", 0.1667, 0.3333, 0.4808], ["Ga", 0.3333, 0.6667, 0.4808], ["Ga", 0.3333, 0.1667, 0.4808], ["Ga", 0.5, 0.5, 0.4808], ["Ga", 0.6667, 0.8333, 0.4808], ["Ga", 0.5, 0.0, 0.4808], ["Ga", 0.6667, 0.3333, 0.4808], ["Ga", 0.8333, 0.6667, 0.4808], ["Ga", 0.8333, 0.1667, 0.4808], ["N", 0.1667, 0.6667, 0.4673], ["N", 0.3333, 1.0, 0.4673], ["N", 0.1667, 0.1667, 0.4673], ["N", 0.3333, 0.5, 0.4673], ["N", 0.5, 0.8333, 0.4673], ["N", 0.5, 0.3333, 0.4673], ["N", 0.6667, 0.6667, 0.4673], ["N", 0.8333, 1.0, 0.4673], ["N", 0.6667, 0.1667, 0.4673], ["N", 0.8333, 0.5, 0.4673], ["N", 0.0, 0.8333, 0.4673], ["N", 1.0, 0.3333, 0.4673], ["Ga", 0.1667, 0.6667, 0.4262], ["Ga", 0.3333, 1.0, 0.4262], ["Ga", 0.1667, 0.1667, 0.4262], ["Ga", 0.3333, 0.5, 0.4262], ["Ga", 0.5, 0.8333, 0.4262], ["Ga", 0.5, 0.3333, 0.4262], ["Ga", 0.6667, 0.6667, 0.4262], ["Ga", 0.8333, 1.0, 0.4262], ["Ga", 0.6667, 0.1667, 0.4262], ["Ga", 0.8333, 0.5, 0.4262], ["Ga", 0.0, 0.8333, 0.4262], ["Ga", 1.0, 0.3333, 0.4262], ["N", 0.0, 0.5, 0.4127], ["N", 0.1667, 0.8333, 0.4127], ["N", 0.0, 0.0, 0.4127], ["N", 0.1667, 0.3333, 0.4127], ["N", 0.3333, 0.6667, 0.4127], ["N", 0.3333, 0.1667, 0.4127], ["N", 0.5, 0.5, 0.4127], ["N", 0.6667, 0.8333, 0.4127], ["N", 0.5, 0.0, 0.4127], ["N", 0.6667, 0.3333, 0.4127], ["N", 0.8333, 0.6667, 0.4127], ["N", 0.8333, 0.1667, 0.4127], ["Ga", 0.0, 0.5, 0.3715], ["Ga", 0.1667, 0.8333, 0.3715], ["Ga", 0.0, 0.0, 0.3715], ["Ga", 0.1667, 0.3333, 0.3715], ["Ga", 0.3333, 0.6667, 0.3715], ["Ga", 0.3333, 0.1667, 0.3715], ["Ga", 0.5, 0.5, 0.3715], ["Ga", 0.6667, 0.8333, 0.3715], ["Ga", 0.5, 0.0, 0.3715], ["Ga", 0.6667, 0.3333, 0.3715], ["Ga", 0.8333, 0.6667, 0.3715], ["Ga", 0.8333, 0.1667, 0.3715], ["N", 0.1667, 0.6667, 0.3581], ["N", 0.3333, 1.0, 0.3581], ["N", 0.1667, 0.1667, 0.3581], ["N", 0.3333, 0.5, 0.3581], ["N", 0.5, 0.8333, 0.3581], ["N", 0.5, 0.3333, 0.3581], ["N", 0.6667, 0.6667, 0.3581], ["N", 0.8333, 1.0, 0.3581], ["N", 0.6667, 0.1667, 0.3581], ["N", 0.8333, 0.5, 0.3581], ["N", 0.0, 0.8333, 0.3581], ["N", 1.0, 0.3333, 0.3581], ["H", 0.3333, 1.0, 0.3366], ["H", 0.1667, 0.1667, 0.3366], ["H", 0.3333, 0.5, 0.3366], ["H", 0.5, 0.8333, 0.3366], ["H", 0.6667, 0.6667, 0.3366], ["H", 0.6667, 0.1667, 0.3366], ["H", 0.8333, 0.5, 0.3366], ["H", 0.0, 0.8333, 0.3366], ["H", 1.0, 0.3333, 0.3366], ["Ga", 0.0028, 0.5009, 0.9982], ["Ga", 0.1704, 0.8327, 0.9988], ["Ga", 0.006, 0.0007, 0.9982], ["Ga", 0.168, 0.333, 0.9999], ["Ga", 0.3302, 0.658, 0.9971], ["Ga", 0.338, 0.1691, 0.0008], ["Ga", 0.5014, 0.4985, 0.0014], ["Ga", 0.6685, 0.8307, 0.0068], ["Ga", 0.5014, 0.9986, 0.9991], ["Ga", 0.6728, 0.3338, 0.0011], ["Ga", 0.8371, 0.6646, 0.9994], ["Ga", 0.8302, 0.1609, 0.0009], ["N", 0.1697, 0.666, 0.0125], ["N", 0.336, 0.9984, 0.0133], ["N", 0.1689, 0.1667, 0.0135], ["N", 0.3346, 0.4992, 0.0138], ["N", 0.4987, 0.829, 0.0121], ["N", 0.5059, 0.3343, 0.0142], ["N", 0.671, 0.6657, 0.0142], ["N", 0.8376, 0.9972, 0.0136], ["N", 0.6654, 0.1625, 0.014], ["N", 0.8382, 0.5004, 0.0139], ["N", 0.0032, 0.8336, 0.0125], ["N", 0.9983, 0.3309, 0.0129], ["Ga", 0.1667, 0.6664, 0.0537], ["Ga", 0.3333, 0.9995, 0.0542], ["Ga", 0.167, 0.167, 0.0543], ["Ga", 0.3329, 0.5, 0.0544], ["Ga", 0.4973, 0.8325, 0.0545], ["Ga", 0.5007, 0.333, 0.0548], ["Ga", 0.6676, 0.6649, 0.0554], ["Ga", 0.8361, 0.0014, 0.0552], ["Ga", 0.6661, 0.1662, 0.0547], ["Ga", 0.8346, 0.5001, 0.0545], ["Ga", 0.0008, 0.8337, 0.0538], ["Ga", 0.0002, 0.3341, 0.054], ["N", 0.0, 0.5, 0.0681], ["N", 0.1667, 0.8333, 0.0681], ["N", 0.0, 0.0, 0.0681], ["N", 0.1667, 0.3333, 0.0681], ["N", 0.3333, 0.6667, 0.0681], ["N", 0.3333, 0.1667, 0.0681], ["N", 0.5, 0.5, 0.0681], ["N", 0.6667, 0.8333, 0.0681], ["N", 0.5, 0.0, 0.0681], ["N", 0.6667, 0.3333, 0.0681], ["N", 0.8333, 0.6667, 0.0681], ["N", 0.8333, 0.1667, 0.0681], ["Ga", 0.0, 0.5, 0.1092], ["Ga", 0.1667, 0.8333, 0.1092], ["Ga", 0.0, 0.0, 0.1092], ["Ga", 0.1667, 0.3333, 0.1092], ["Ga", 0.3333, 0.6667, 0.1092], ["Ga", 0.3333, 0.1667, 0.1092], ["Ga", 0.5, 0.5, 0.1092], ["Ga", 0.6667, 0.8333, 0.1092], ["Ga", 0.5, 0.0, 0.1092], ["Ga", 0.6667, 0.3333, 0.1092], ["Ga", 0.8333, 0.6667, 0.1092], ["Ga", 0.8333, 0.1667, 0.1092], ["N", 0.1667, 0.6667, 0.1227], ["N", 0.3333, 1.0, 0.1227], ["N", 0.1667, 0.1667, 0.1227], ["N", 0.3333, 0.5, 0.1227], ["N", 0.5, 0.8333, 0.1227], ["N", 0.5, 0.3333, 0.1227], ["N", 0.6667, 0.6667, 0.1227], ["N", 0.8333, 1.0, 0.1227], ["N", 0.6667, 0.1667, 0.1227], ["N", 0.8333, 0.5, 0.1227], ["N", 0.0, 0.8333, 0.1227], ["N", 1.0, 0.3333, 0.1227], ["Ga", 0.1667, 0.6667, 0.1638], ["Ga", 0.3333, 1.0, 0.1638], ["Ga", 0.1667, 0.1667, 0.1638], ["Ga", 0.3333, 0.5, 0.1638], ["Ga", 0.5, 0.8333, 0.1638], ["Ga", 0.5, 0.3333, 0.1638], ["Ga", 0.6667, 0.6667, 0.1638], ["Ga", 0.8333, 1.0, 0.1638], ["Ga", 0.6667, 0.1667, 0.1638], ["Ga", 0.8333, 0.5, 0.1638], ["Ga", 0.0, 0.8333, 0.1638], ["Ga", 1.0, 0.3333, 0.1638], ["N", 0.0, 0.5, 0.1773], ["N", 0.1667, 0.8333, 0.1773], ["N", 0.0, 0.0, 0.1773], ["N", 0.1667, 0.3333, 0.1773], ["N", 0.3333, 0.6667, 0.1773], ["N", 0.3333, 0.1667, 0.1773], ["N", 0.5, 0.5, 0.1773], ["N", 0.6667, 0.8333, 0.1773], ["N", 0.5, 0.0, 0.1773], ["N", 0.6667, 0.3333, 0.1773], ["N", 0.8333, 0.6667, 0.1773], ["N", 0.8333, 0.1667, 0.1773], ["Ga", 0.0, 0.5, 0.2185], ["Ga", 0.1667, 0.8333, 0.2185], ["Ga", 0.0, 0.0, 0.2185], ["Ga", 0.1667, 0.3333, 0.2185], ["Ga", 0.3333, 0.6667, 0.2185], ["Ga", 0.3333, 0.1667, 0.2185], ["Ga", 0.5, 0.5, 0.2185], ["Ga", 0.6667, 0.8333, 0.2185], ["Ga", 0.5, 0.0, 0.2185], ["Ga", 0.6667, 0.3333, 0.2185], ["Ga", 0.8333, 0.6667, 0.2185], ["Ga", 0.8333, 0.1667, 0.2185], ["N", 0.1667, 0.6667, 0.2319], ["N", 0.3333, 1.0, 0.2319], ["N", 0.1667, 0.1667, 0.2319], ["N", 0.3333, 0.5, 0.2319], ["N", 0.5, 0.8333, 0.2319], ["N", 0.5, 0.3333, 0.2319], ["N", 0.6667, 0.6667, 0.2319], ["N", 0.8333, 1.0, 0.2319], ["N", 0.6667, 0.1667, 0.2319], ["N", 0.8333, 0.5, 0.2319], ["N", 0.0, 0.8333, 0.2319], ["N", 1.0, 0.3333, 0.2319], ["H", 0.3333, 1.0, 0.2534], ["H", 0.1667, 0.1667, 0.2534], ["H", 0.3333, 0.5, 0.2534], ["H", 0.5, 0.8333, 0.2534], ["H", 0.6667, 0.6667, 0.2534], ["H", 0.6667, 0.1667, 0.2534], ["H", 0.8333, 0.5, 0.2534], ["H", 0.0, 0.8333, 0.2534], ["H", 1.0, 0.3333, 0.2534], ["O", 0.0785, 0.7963, 0.7939], ["O", 0.2988, 0.8578, 0.6754], ["Zn", 0.6039, 0.8181, 0.7368], ["O", 0.6371, 0.0021, 0.6755], ["O", 0.0285, 0.787, 0.7295], ["O", 0.4855, 0.996, 0.6257], ["Zn", 0.9876, 0.617, 0.8107], ["Tm", 0.7425, 0.3422, 0.7635], ["Zn", 0.4988, 0.2366, 0.8108], ["O", 0.5132, 0.5122, 0.9635], ["O", 0.9692, 0.2898, 0.9199], ["O", 0.8069, 0.4702, 0.8028], ["O", 0.804, 0.8025, 0.677], ["Zn", 0.7583, 0.1695, 0.8285], ["Zn", 0.1259, 0.4867, 0.9329], ["O", 0.9976, 0.5014, 0.9594], ["Zn", 0.9703, 0.5888, 0.7163], ["Zn", 0.2184, 0.9717, 0.8178], ["O", 0.6854, 0.3284, 0.9622], ["Tm", 0.6359, 0.7989, 0.8217], ["O", 0.8983, 0.2845, 0.7456], ["N", 0.0156, 0.7992, 0.9005], ["Tm", 0.8047, 0.171, 0.7085], ["O", 0.959, 0.9811, 0.7636], ["O", 0.1759, 0.8406, 0.9596], ["Zn", 0.6689, 0.653, 0.6499], ["O", 0.4781, 0.6491, 0.8564], ["O", 0.0565, 0.2818, 0.7883], ["Zn", 0.1637, 0.1563, 0.6511], ["O", 0.0315, 0.1273, 0.8789], ["Zn", 0.3268, 0.5099, 0.6482], ["O", 0.7756, 0.9936, 0.7296], ["O", 0.9577, 0.1666, 0.6812], ["Zn", 0.5092, 0.9692, 0.7941], ["Zn", 0.4345, 0.1625, 0.7545], ["O", 0.1691, 0.5168, 0.8922], ["Tm", 0.6585, 0.1773, 0.646], ["O", 0.3303, 0.6798, 0.6301], ["Tm", 0.4651, 0.9967, 0.7037], ["N", 0.6844, 0.095, 0.8954], ["Zn", 0.9904, 0.7451, 0.9394], ["O", 0.4282, 0.8132, 0.7277], ["Zn", 0.0935, 0.3958, 0.8219], ["O", 0.0035, 0.5044, 0.6288], ["Zn", 0.6596, 0.0423, 0.9334], ["O", 0.8192, 0.021, 0.8203], ["Zn", 0.2904, 0.6485, 0.7095], ["O", 0.328, 0.1641, 0.6291], ["O", 0.3534, 0.5243, 0.7453], ["Zn", 0.1922, 0.3471, 0.8821], ["Zn", 0.8366, 0.5106, 0.6508], ["O", 0.0013, 0.6501, 0.6757], ["O", 0.181, 0.2405, 0.7363], ["O", 0.2158, 0.3455, 0.8414], ["O", 0.9962, 0.0025, 0.6295], ["O", 0.3111, 0.2714, 0.6806], ["Zn", 0.3473, 0.4694, 0.9429], ["O", 0.1143, 0.0632, 0.8116], ["Zn", 0.8785, 0.1656, 0.886], ["Tm", 0.4862, 0.0011, 0.8676], ["Zn", 0.6917, 0.5844, 0.7101], ["O", 0.3165, 0.7611, 0.7874], ["Tm", 0.8248, 0.0745, 0.774], ["O", 0.5042, 0.8913, 0.8331], ["O", 0.7003, 0.7133, 0.7349], ["N", 0.8338, 0.4639, 0.8763], ["Tm", 0.9017, 0.8882, 0.7213], ["O", 0.1673, 0.3427, 0.9615], ["Zn", 0.8579, 0.6397, 0.8862], ["Zn", 0.4559, 0.4507, 0.7631], ["Zn", 0.9801, 0.8283, 0.65], ["O", 0.8273, 0.6504, 0.9612], ["Zn", 0.0096, 0.4781, 0.869], ["Tm", 0.0165, 0.3519, 0.6567], ["Zn", 0.1316, 0.1535, 0.7751], ["Zn", 0.1322, 0.8401, 0.694], ["O", 0.503, 0.1709, 0.6748], ["O", 0.6673, 0.3564, 0.6273], ["Tm", 0.8238, 0.9863, 0.6557], ["O", 0.2507, 0.0568, 0.9053], ["O", 0.493, 0.5858, 0.7978], ["Zn", 0.2897, 0.7582, 0.828], ["Zn", 0.4169, 0.6783, 0.7735], ["Tm", 0.2026, 0.8156, 0.7576], ["Zn", 0.8476, 0.3203, 0.9461], ["Zn", 0.2689, 0.386, 0.7034], ["Zn", 0.0033, 0.1725, 0.9453], ["Zn", 0.4037, 0.4699, 0.8318], ["O", 0.2668, 0.9025, 0.8495], ["N", 0.2178, 0.5029, 0.6823], ["O", 0.0208, 0.017, 0.9593], ["O", 0.4883, 0.5055, 0.6317], ["Zn", 0.3533, 0.6756, 0.8822], ["O", 0.6517, 0.8249, 0.6291], ["Zn", 0.3349, 0.8104, 0.9399], ["O", 0.3065, 0.0176, 0.7299], ["O", 0.1665, 0.3291, 0.6298], ["O", 0.1504, 0.839, 0.6284], ["N", 0.5346, 0.3406, 0.7726], ["Zn", 0.9444, 0.8686, 0.796], ["Zn", 0.4981, 0.8461, 0.6455], ["O", 0.6182, 0.1762, 0.7286], ["Tm", 0.6516, 0.4906, 0.9371], ["O", 0.0871, 0.9859, 0.6843], ["Zn", 0.7101, 0.2831, 0.8919], ["Zn", 0.7156, 0.4099, 0.844], ["O", 0.7783, 0.4766, 0.7267], ["Zn", 0.5226, 0.5555, 0.8851], ["O", 0.8382, 0.1677, 0.6286], ["N", 0.3607, 0.4156, 0.905], ["Zn", 0.2307, 0.126, 0.7101], ["O", 0.6005, 0.1952, 0.8425], ["O", 0.6913, 0.1574, 0.7891], ["Zn", 0.3674, 0.2499, 0.9044], ["O", 0.6928, 0.6246, 0.9029], ["Zn", 0.0484, 0.9794, 0.8921], ["O", 0.8179, 0.3265, 0.6761], ["Zn", 0.1919, 0.0222, 0.9445], ["Zn", 0.3247, 0.9991, 0.6453], ["O", 0.3525, 0.1741, 0.9627], ["O", 0.5459, 0.412, 0.8333], ["Zn", 0.6564, 0.3292, 0.6988], ["O", 0.831, 0.6668, 0.6285], ["N", 0.3667, 0.8359, 0.9005], ["O", 0.3195, 0.6427, 0.9583], ["O", 0.5558, 0.2834, 0.9129], ["O", 0.8122, 0.1324, 0.9626], ["Zn", 0.6664, 0.544, 0.8018], ["Zn", 0.161, 0.6822, 0.6489], ["Tm", 0.1183, 0.4002, 0.751], ["O", 0.379, 0.045, 0.7905], ["O", 0.9331, 0.2803, 0.8487], ["O", 0.128, 0.5993, 0.7387], ["Zn", 0.2003, 0.843, 0.8902], ["O", 0.6122, 0.8684, 0.7789], ["O", 0.7873, 0.7312, 0.8157], ["Zn", 0.0194, 0.1321, 0.8365], ["Zn", 0.5059, 0.1657, 0.9458], ["Zn", 0.4779, 0.329, 0.6541], ["O", 0.5003, 0.9916, 0.9594], ["O", 0.6461, 0.4839, 0.6761], ["O", 0.1144, 0.5772, 0.8318]]}, "definitions": "The barrier for holes is the channel's valence edge less the insulator's, and that for electrons is the insulator's conduction edge less the channel's. By our own rule, the glass's valence edge passes over one filled level for every 20 anions, which in oxides usually puts it 0.2 to 0.7 eV under the highest, and with nitrogen can put it further. Its conduction edge passes over up to as many empty levels that are spread over fewer than ten atoms.", "run_times": ["r²SCAN and HSE06 on the channel's crystal in our DFT code (4 atoms): 11 s on 16 vCPUs (Intel Xeon).", "melt, quench and vibrations of the glass with PET-MAD, 6 runs (133 atoms): 1,304 to 1,911 s each on 4 vCPUs (Intel Xeon).", "r²SCAN relaxation of the glass in our DFT code, 6 runs (133 atoms): 238 to 992 s each on 16 vCPUs (AMD EPYC, Intel Xeon).", "levels of the glass in our DFT code, once with HSE06 and twice with dielectric-dependent PBE0, 6 runs (133 atoms): 801 to 1,155 s each on 16 vCPUs (Intel Xeon).", "melt and quench of the insulator on the channel with PET-MAD, 10 runs (310 atoms): 680 to 1,289 s each on 16 vCPUs (AMD EPYC, Intel Xeon).", "r²SCAN relaxation of the stack in our DFT code, 10 runs (400 atoms): 416 to 862 s each on 16 vCPUs (AMD EPYC, Intel Xeon)."]}